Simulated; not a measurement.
{"formula": "MnI2", "space_group": "P-3m1", "property": "the gap and the moments in a hybrid functional", "method": {"name": "a hybrid functional, starting from the crystal as relaxed in r²SCAN+U+rVV10 (U = 1.7 eV on Mn)", "program": "dft", "settings": {"hybrid": "r2SCANh"}, "run_in": "r²SCANh", "as_run": ["The DFT code calculated the crystal as relaxed in r²SCAN+U+rVV10, with no atom moved and in its magnetic order, in r²SCANh, which has 10% exact exchange at every range, with the rest of exchange and correlation from r²SCAN."], "in_general": "Bands and any moments are made self-consistent in the hybrid from the ground state's magnetic order, with atoms held and without spin–orbit coupling. The less a crystal screens, the more exact exchange it needs. In our tests against 125 nonmagnetic solids' measured gaps, HSE06 was mostly nearer where PBE0 gave under 5 eV, which averaged 0.5 too wide. PBE0 was nearer above. Beyond 6.5 eV both fell short. The DFT code gives the levels and the moments, and our own scripts find the band edges among them.", "caveats": ["Spin–orbit coupling, which is left out, may narrow this gap. In our tests on 207 iodides, pooled over methods from PBE and r²SCAN to hybrids and G₀W₀, it took 0.2 eV off the gap in the median, and up to 0.5."]}, "structure": {"cell": {"a": 4.144, "c": 6.843}, "sites": [["Mn", "1a", 0, 0, 0], ["I", "2d", "1/3", "2/3", 0.2438]], "relaxed_in": "r²SCAN+U+rVV10 (U = 1.7 eV on Mn)", "starting_structure": "a calculated one from the Materials Project"}, "values": {"band_gap_by_r²SCANh_in_eV": 3.16}, "notes_on_the_results": {"notes": ["The DFT code calculated the crystal as relaxed in r²SCAN+U+rVV10, with no atom moved and in its magnetic order, in r²SCANh, which has 10% exact exchange at every range, with the rest of exchange and correlation from r²SCAN.", "Band gap (r²SCANh): 3.16 eV, indirect. The least direct gap is 3.40 eV. That is in the zone of the magnetic cell, which is twice as large as the crystal's primitive cell and folds its bands. Spin–orbit coupling, which is left out, may narrow this gap. In our tests on 207 iodides, pooled over methods from PBE and r²SCAN to hybrids and G₀W₀, it took 0.2 eV off the gap in the median, and up to 0.5. r²SCAN+U+rVV10's own gap is 2.82 eV, and its least direct gap is 3.05 eV.", "Moments in r²SCANh: Mn 4.62 (4.63 before) μB, with a net moment of 0.00 μB per formula unit."]}, "run_times": {"this_calculation": ["r²SCANh single point with band energies (6 atoms, 50 k-points, bands at 3 k-points, spin-polarised): 29 s on 16 vCPUs (AMD EPYC).", "PBEsol+U single point (6 atoms, 36 k-points, spin-polarised): 9 s on 4 vCPUs (AMD EPYC).", "r²SCANh single point (6 atoms, 50 k-points, spin-polarised): 35 s on 16 vCPUs (AMD EPYC).", "Together these used 18 vCPU-minutes."]}}